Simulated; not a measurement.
{"formula": "LaNiRhGaP", "space_group": "P4/nmm", "property": "orbital make-up of the electronic states", "method": {"name": "r²SCAN, with Löwdin's projections of the states", "program": "our DFT code", "known_error": "In our tests on 61 crystals, our DFT code and VASP agreed within 0.05 eV on a centre and 1 point on a share nine times in ten, but another choice of orbitals often changes a share by 10 to 60% of itself, and typically moves a centre by 0.1 eV, or by 0.3 for an early metal's d and 0.7 for a metal's p."}, "notes": ["Our DFT code projects the states on free atoms' orbitals, made orthogonal by Löwdin's method, and our own script averages over energy, so counts and shares are approximate.", "A shell's centre is the mean energy of the middle 80% of its filled states, over all its element's atoms, and its marks are the means around their 10% and 90% points. Its count includes its share of the bonds, so a formally empty shell has one too.", "Energies are from the Fermi level, and states are counted down to −12 eV, or −17 for La 5d, Ga 4s, Ga 4p and P 3p. A shell may have gaps between its marks, so its centre is a mean and needn't be a level. Weight in a distant band can pull a mark far out, and the centre too.", "Densities of states are of both spins, and are converged to about 5%, except beside narrow peaks and in dips. Those at the Fermi level are averaged over about 0.1 eV, so beside a steep edge they take in its tail.", "The rest of the states lies in shells that aren't named, such as most elements' outer s, or in no orbital, as between the atoms. Most metals' empty p shells aren't projected on, so their neighbours' counts and shares take in part of that weight.", "The d shell of La is wide enough to take in part of the neighbours' states, so its weight in the filled states and at the Fermi level can be too high.", "The f shell of La is empty in the free atom, so its count is mixed in from other states, and its weight in the filled states and at the Fermi level depends much on the projection."], "structure": {"origin_choice": 2, "cell": {"a": 4.086, "c": 10.003}, "sites": [["La", "2c", 0.25, 0.25, 0.2519], ["Ni", "2c", 0.25, 0.25, 0.6417], ["Rh", "2a", 0.75, 0.25, 0], ["Ga", "2b", 0.75, 0.25, 0.5], ["P", "2c", 0.25, 0.25, 0.8632]], "relaxed_in": "r²SCAN", "starting_structure": "a calculated one from the Open Quantum Materials Database"}, "values": {"filled_shells": {"La 5d": {"electrons_per_atom": 2.3, "centre_eV": -2.87, "lower_mark_eV": null, "upper_mark_eV": -0.4}, "La 4f": {"electrons_per_atom": 0.2, "centre_eV": -2.08, "lower_mark_eV": -5.3, "upper_mark_eV": -0.3}, "Ni 3d": {"electrons_per_atom": 8.8, "centre_eV": -2.01, "lower_mark_eV": -3.2, "upper_mark_eV": -1.1}, "Rh 4d": {"electrons_per_atom": 8.3, "centre_eV": -3.25, "lower_mark_eV": -5.6, "upper_mark_eV": -1.4}, "Ga 4s": {"electrons_per_atom": 1.1, "centre_eV": -6.45, "lower_mark_eV": -8.9, "upper_mark_eV": -2.5}, "Ga 4p": {"electrons_per_atom": 2.3, "centre_eV": -2.94, "lower_mark_eV": null, "upper_mark_eV": -0.4}, "P 3p": {"electrons_per_atom": 3.5, "centre_eV": -4.6, "lower_mark_eV": -6.1, "upper_mark_eV": -1.3}}, "states_at_the_fermi_level_per_eV_per_atom": 0.57, "mean_states_per_eV_per_atom_in_ranges_from_the_fermi_level": {"−1.5 to 0 eV": 0.63, "−0.3 to 0 eV": 0.56, "0 to 0.3 eV": 0.62, "0 to 1.5 eV": 0.46}, "shares_at_the_fermi_level_percent": {"Rh 4d": 27, "La 5d": 22, "Ni 3d": 17, "P 3p": 13, "Ga 4p": 12, "La 4f": 3, "Ga 4s": 1, "the rest": 6}, "states_at_the_fermi_level_per_eV_per_atom_of_its_element": {"La 5d": 0.62, "La 4f": 0.072, "Ni 3d": 0.49, "Rh 4d": 0.76, "Ga 4s": 0.024, "Ga 4p": 0.36, "P 3p": 0.37}}, "ground_state": {"method": "r²SCAN", "program": "our DFT code", "energy_above_hull_meV_per_atom": 69, "magnetic_order": "none"}, "notes_on_the_results": {"notes": ["Part of La 5d lies far down, among the s bands, which pull its lower mark down to −8.2 eV, so that isn't given as a value.", "Part of Ga 4p lies far down, among the s bands, which pull its lower mark down to −8.7 eV, so that isn't given as a value.", "Within 1.5 eV of the Fermi level the density of states, per eV and atom and averaged over about 0.1 eV, is highest (0.89) at the lower end of that range. Within 1.5 eV of the Fermi level it is lowest (0.24) at the upper end of that range."]}, "run_times": {"this_property": ["Our DFT code, r²SCAN single point with density of states (10 atoms, 324 k-points, 1,792-point k-mesh for the density of states): 19 s on 16 vCPUs (AMD EPYC)."]}}